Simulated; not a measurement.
{"formula": "GeN2I2", "space_group": "C2/m", "property": "band gap", "method": {"name": "HSE06, without phonons or spin–orbit coupling, but for the values that name the coupling", "program": "dft", "known_error": "In our tests on 150 semiconductors to which it gave 1 to 4 eV, HSE06 missed the measured gap by 0.3 eV on average, and was up to about 1 eV too narrow in ionic ones."}, "notes": ["HSE06's band edges were sought on its k-mesh, at points where the ground state's bands lie at or near their edges, and where its own levels pointed to a narrower gap. So a place that symmetry doesn't fix is usually taken from those bands, and is only rough.", "The change that spin–orbit coupling makes to the gap is from HSE06 made self-consistent with it.", "In our tests on 16 gaps under 4 eV, HSE06 with the coupling was 0.2 eV narrower than measured on average, and it can be 1 eV narrower in an ionic crystal.", "Coordinates of k are in the reciprocal axes of the conventional cell."], "values": {"band_gap_eV": 2.81, "gap_type": "indirect", "valence_top_at": "near k = (0, 0.2, 0.02)", "conduction_bottom_at": "zone-boundary point k = (0, 0, 0.5)", "least_direct_gap_eV": 3.22, "least_direct_gap_at": "near k = (0.14, 0.13, 0.23)", "band_gap_with_spin_orbit_eV": 2.67, "least_direct_gap_with_spin_orbit_eV": 3.07}, "structure": {"cell": {"a": 7.285, "b": 4.218, "c": 10.182, "beta": 97.7}, "sites": [["Ge", "2a", 0, 0, 0], ["N", "4i", 0.0627, 0, 0.4758], ["I", "4i", 0.3661, 0, 0.1737]], "relaxed_in": "r²SCAN+rVV10", "starting_structure": "a calculated one from the Alexandria database"}, "ground_state": {"method": "r²SCAN+rVV10", "program": "dft", "energy_above_hull_meV_per_atom": 26, "band_gap_eV": 2.41, "band_gap_with_spin_orbit_eV": 2.28, "magnetic_order": "none"}, "run_times": {"this_property": ["HSE06 single point with band energies, 2 runs (5 atoms): 13 s (30 k-points, bands at 5 k-points) and 20 s (72 k-points, bands at 6 k-points) on 16 vCPUs (Intel Xeon).", "HSE06+SOC single point with band energies (5 atoms, 30 k-points, bands at 5 k-points): 23 s on 16 vCPUs (AMD EPYC).", "Together these used 15 vCPU-minutes."]}}